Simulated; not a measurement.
{"material": "amorphous W₅₅P₂₄Si₂₁", "family": "amorphous metals", "design": {"base": "W", "second": "Si", "second_percent": 21, "third": "P", "third_percent": 24, "fourth": null, "fourth_percent": 0}, "nominal_atomic_percent": {"P": 24.0, "Si": 21.0, "W": 55.0}, "method": "One cell of this glass, which learned potentials quenched from the melt and DFT then relaxed. One cell's values scatter about the glass's. So fast a quench leaves more disorder than a real glass has, and the composition may really crystallise or unmix. VASP then calculated the cells in r²SCAN at one k-point, without spin. A cell counts as relaxed if no force is over 0.15 eV/Å. For the moduli, our DFT code relaxed the atoms of this cell further, to a tolerance of 0.01 eV/Å, in r²SCAN at one k-point, at VASP's volume and with spin treated as in VASP. No atom moved by more than 0.02 Å. Our DFT code then relaxed the atoms again under each of six strains, at ±1%. A cell gives no moduli if an atom then moves by over 0.15 Å. One k-point is coarse for a metal, so a finer mesh could move the moduli either way. The moduli are Voigt's averages, an upper bound. Neighbours are counted within the mean of their solid-angle shells (but within 0.4 Å of the sum of their covalent radii for a pair of B or P with B, Si, P or Ge), and their means are over the atoms. The mean bond length averages each kind of bond's median. The formation energy is from the elements' crystals and molecules, whose runs had their own cutoff and k-meshes, with no correction.", "check_against_measurements": {"summary": "Against measurements on amorphous metals, this method's mean error, and its root-mean-square error in a change, were: density 3% high and 9% (31 cases); Young's modulus 9% low and 17% (58 cases, and 2 with no value). Over amorphous materials of all sorts, they were 1% high and 2% for 50 bond lengths, and 1% high and 13% for 53 coordination numbers. No formation energy or thermal conductivity was compared. Magnetisations were compared almost only for alloys rich in Fe, Co and Ni. The spins start parallel, so a dilute alloy can keep a moment here and really be no ferromagnet, as Co₄₅Y₅₅ did, with 0.12 T. Moduli for which DFT relaxed the atoms under strain, as here, weren't compared with measurements. In those that were, a learned potential proposed how the atoms shift, which relaxes them less fully, and so gives stiffer values. So this record's method is probably further below measured moduli, on average, than that comparison shows.", "properties": {"density": {"bar": "missed, with an error in a change of 9%, against a bar of 5.5% and 80% for predicting no change", "least_change_taken_as_resolved": "10%"}, "Young's modulus": {"bar": "unchecked", "least_change_taken_as_resolved": "22%"}}}, "atoms_in_the_cell": {"P": 24, "Si": 21, "W": 55}, "density_g_per_cm3": 12.639, "youngs_modulus_gpa": 197.329, "mean_coordination": 10.36, "mean_bond_length_angstrom": 2.737, "formation_energy_ev_per_atom": 0.035, "bulk_modulus_gpa": 203.285, "shear_modulus_gpa": 73.728, "failures": [], "structure_from_the_learned_potential": {"cubic_cell_side_angstrom": 11.457, "positions_angstrom": {"P": [[5.698, 10.187, 0.841], [9.274, 0.42, 2.827], [8.445, 9.344, 0.336], [3.714, 2.216, 7.307], [8.57, 0.9, 10.912], [7.149, 5.431, 3.435], [5.855, 2.459, 4.041], [7.684, 3.235, 6.459], [0.325, 1.273, 11.343], [8.836, 7.993, 2.566], [6.292, 0.662, 1.48], [1.315, 3.579, 5.61], [8.22, 3.243, 1.893], [10.587, 2.395, 4.077], [0.467, 2.565, 8.453], [10.358, 5.869, 11.058], [3.638, 11.433, 10.37], [2.101, 2.976, 2.522], [4.734, 4.689, 8.469], [6.249, 7.992, 3.888], [6.481, 8.755, 9.416], [0.887, 10.215, 1.679], [1.36, 7.106, 5.159], [4.789, 5.092, 5.53]], "Si": [[2.56, 0.903, 3.618], [10.598, 9.593, 9.847], [0.815, 3.664, 11.433], [2.98, 9.138, 6.563], [1.645, 5.572, 10.402], [4.351, 4.589, 3.141], [10.452, 7.057, 7.997], [7.116, 6.515, 0.13], [2.607, 8.814, 9.091], [4.619, 3.276, 10.9], [3.267, 6.671, 2.409], [7.416, 11.22, 5.07], [0.945, 10.43, 5.015], [3.212, 9.919, 4.052], [10.928, 4.572, 2.984], [4.763, 6.784, 0.465], [0.712, 0.926, 6.574], [9.188, 6.73, 5.669], [9.653, 10.254, 7.427], [9.259, 2.84, 8.942], [6.333, 0.751, 9.012]], "W": [[6.152, 4.619, 1.384], [6.688, 6.539, 5.675], [5.309, 9.649, 5.427], [10.512, 2.814, 6.46], [10.915, 8.585, 5.956], [4.623, 8.724, 2.376], [1.567, 7.146, 7.519], [8.325, 8.949, 4.896], [10.716, 7.004, 3.696], [8.392, 1.054, 7.325], [0.406, 1.129, 2.365], [10.1, 11.093, 0.678], [8.183, 2.028, 4.35], [8.704, 5.115, 7.553], [8.838, 7.613, 10.241], [3.113, 4.725, 0.814], [8.291, 4.653, 10.4], [1.823, 5.101, 3.707], [6.685, 3.239, 8.74], [7.587, 10.128, 2.448], [5.077, 0.219, 3.701], [2.881, 4.934, 6.893], [4.908, 7.894, 7.637], [8.171, 8.01, 7.552], [6.845, 2.451, 11.357], [2.603, 1.747, 0.078], [8.979, 5.684, 1.752], [0.621, 6.07, 1.301], [1.568, 8.357, 3.1], [4.405, 9.148, 10.695], [5.743, 1.321, 6.384], [10.512, 9.823, 3.318], [0.433, 7.566, 9.982], [9.893, 2.828, 0.072], [3.623, 2.898, 4.855], [6.673, 6.204, 8.919], [11.352, 5.456, 6.103], [1.362, 10.404, 10.73], [2.645, 3.543, 9.316], [10.095, 0.099, 5.283], [2.32, 7.994, 0.426], [11.139, 4.752, 8.968], [6.873, 10.269, 7.377], [4.402, 10.636, 8.152], [3.759, 7.283, 4.975], [3.17, 10.877, 1.504], [0.872, 10.073, 7.745], [4.475, 2.282, 1.959], [2.11, 0.866, 8.738], [10.793, 8.375, 0.951], [10.65, 0.655, 9.316], [8.33, 10.417, 9.581], [3.641, 6.54, 9.562], [3.028, 0.162, 6.013], [9.024, 4.519, 4.645]]}}, "structure_relaxed_by_dft": {"cubic_cell_side_angstrom": 11.456, "positions_angstrom": {"P": [[5.679, 10.219, 0.853], [9.385, 0.434, 2.827], [8.413, 9.341, 0.339], [3.768, 2.225, 7.288], [8.548, 0.924, 10.847], [7.119, 5.395, 3.465], [5.877, 2.51, 4.008], [7.61, 3.169, 6.429], [0.316, 1.306, 11.331], [8.818, 7.967, 2.576], [6.358, 0.666, 1.434], [1.277, 3.573, 5.587], [8.221, 3.231, 1.867], [10.576, 2.435, 4.019], [0.484, 2.567, 8.392], [10.374, 5.861, 10.985], [3.604, 11.448, 10.435], [2.112, 2.975, 2.504], [4.736, 4.749, 8.392], [6.261, 8.076, 3.922], [6.513, 8.708, 9.415], [0.827, 10.154, 1.642], [1.311, 7.105, 5.136], [4.769, 5.09, 5.539]], "Si": [[2.548, 0.899, 3.633], [10.579, 9.582, 9.867], [0.826, 3.647, 11.41], [3.011, 9.187, 6.645], [1.628, 5.575, 10.366], [4.357, 4.594, 3.126], [10.433, 7.067, 7.99], [7.12, 6.549, 0.166], [2.594, 8.789, 9.117], [4.615, 3.306, 10.915], [3.276, 6.687, 2.456], [7.426, 11.186, 5.088], [0.986, 10.379, 5.036], [3.238, 9.967, 4.047], [10.943, 4.513, 2.946], [4.746, 6.813, 0.507], [0.782, 0.952, 6.538], [9.14, 6.728, 5.636], [9.648, 10.24, 7.48], [9.27, 2.842, 8.902], [6.363, 0.748, 9.083]], "W": [[6.149, 4.667, 1.371], [6.652, 6.541, 5.651], [5.264, 9.654, 5.483], [10.497, 2.763, 6.404], [10.841, 8.571, 6.001], [4.638, 8.736, 2.399], [1.541, 7.209, 7.456], [8.327, 8.944, 4.88], [10.722, 6.958, 3.695], [8.387, 1.04, 7.375], [0.386, 1.064, 2.333], [10.084, 11.068, 0.577], [8.188, 1.96, 4.331], [8.655, 5.075, 7.507], [8.828, 7.603, 10.238], [3.071, 4.774, 0.799], [8.316, 4.657, 10.375], [1.812, 5.087, 3.688], [6.641, 3.223, 8.714], [7.639, 10.199, 2.436], [5.196, 0.264, 3.675], [2.779, 4.957, 6.852], [4.871, 7.875, 7.747], [8.16, 7.981, 7.548], [6.816, 2.45, 11.362], [2.596, 1.788, 0.166], [8.966, 5.651, 1.79], [0.58, 6.047, 1.264], [1.58, 8.393, 3.152], [4.41, 9.126, 10.714], [5.772, 1.31, 6.339], [10.528, 9.802, 3.326], [0.412, 7.555, 9.952], [9.872, 2.797, 0.013], [3.601, 2.931, 4.838], [6.685, 6.161, 8.943], [11.306, 5.453, 6.078], [1.374, 10.396, 10.694], [2.717, 3.59, 9.324], [10.133, 0.027, 5.342], [2.269, 8.059, 0.5], [11.202, 4.77, 8.846], [6.855, 10.266, 7.387], [4.414, 10.667, 8.235], [3.722, 7.275, 5.1], [3.071, 10.866, 1.593], [0.9, 10.106, 7.74], [4.507, 2.291, 1.92], [2.138, 0.921, 8.711], [10.738, 8.333, 0.968], [10.709, 0.646, 9.292], [8.319, 10.387, 9.589], [3.656, 6.534, 9.628], [3.071, 0.19, 6.029], [9.025, 4.513, 4.645]]}}, "run_times": ["tight r²SCAN relaxation in our DFT code, 5 runs (100 atoms): 18 to 51 s each on 16 vCPUs (AMD EPYC, Intel Xeon).", "r²SCAN relaxations in our DFT code at a strain of each sign, 17 runs (100 atoms): 35 to 123 s each on 16 vCPUs (AMD EPYC)."]}